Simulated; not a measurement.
{"film": "amorphous In–Ga–Zn oxide (In:Ga:Zn = 5:1:3)", "defect": "one added H", "method": "Plane-wave PAW DFT in VASP 6.6.1, with the potentials In_d, Ga_d_GW, Zn, O and H, at 450 eV, in a periodic amorphous cell of about 72 metal atoms, made self-consistent at the one k-point (¼, ¼, ¼). Each run begins with a rough one in PBEsol, which in a charged cell gives a BRMIX warning, as it starts from neutral atoms. Every run is a single point at a structure that r²SCAN relaxed in our DFT code, in a cell that a learned potential had quenched. A defect's structure is a minimum from a search about one site. It needn't be the lowest there, nor its charge the stable one. The cell has one defect for about 100 O, and a uniform background cancels any charge. Its O are matched to the perfect film's by the least movement, which also names any vacant site, and a distance from the defect is from the nearest of that site and its H. r²SCAN and LAK are meta-GGAs, and HSE06 is a screened hybrid. A shift is a core electron's binding energy, as XPS sees it, less its element's mean in the perfect cell. An initial-state shift has no hole, and is that of the depth of r²SCAN's 1s level, for the metals too. A shift with the hole comes from the cost in total energy of taking an electron from one atom's O 1s, In 3d, Ga 2p or Zn 2p shell and out of the cell, while the valence electrons relax, without spin, and the atoms and the other core electrons are held. That cost less the 1s level's depth is set against its mean over eight O, or two atoms of that metal, drawn at random from the perfect cell, and the difference is added to the initial-state shift. A defect's cell is aligned with the perfect one on the levels of the half of the atoms that lie furthest from the defect. The atoms described are any hydroxyl's O, the nearest metal to any H on metal and, where electrons are trapped, the nearby metal or pair of metals whose spheres gain most s electrons in r²SCAN. Beside an H, those must also match the metals that hold the electrons in our DFT code. If that leaves no O or no metal, the most changed one is added, which is that within 4 Å whose 1s level the defect moves most, up or down. In, Ga and Zn count as bonded to O within 2.65, 2.35 and 2.5 Å, and to H within 2.45, 2.2 and 2.25, and H to O within 1.3.", "film's_making": "The film is modelled by 6 cubic, periodic and stoichiometric cells of 168 atoms, with no surface and no hydrogen of their own. A learned potential cooled each from a melt, at 10 K/ps from 1,900 to 700 K, at no pressure. 2 more of this film's cells were dropped for beginning to crystallise. r²SCAN relaxed the cells to zero pressure, though a cube keeps a shear stress of about 1 GPa, and aged them: it put a vacancy (neutral, and +2) or a proton at each O, or a hydride beside each metal atom, relaxed, undid that and relaxed again, and kept any form that was over 0.04 eV lower with no O–O or metal–metal bond. A wider search can still find lower ones. A sputtered or ALD film isn't made so, and its structure may differ.", "known_errors": "An initial-state shift can have the wrong sign beside a defect: in our first 450 or so defects, r²SCAN's hole added 0.4 to 1.0 eV at a hydroxyl, and took 0.3 to 1.0 eV from a metal with trapped electrons, 0.2 ± 0.1 from a hydride's metal and 0.1 ± 0.2 from an O beside a vacancy. Beside a charged defect that was alone, with no free carriers, the shifts would be roughly 0.2 eV higher for each positive charge and lower for each negative one, which can be 100% of them, and that isn't added. The few drawn atoms leave the zero of the shifts with a hole unsure by about 0.04 eV, or 8% of a shift of 0.5 eV. In five defects' cells, a cutoff of 600 eV or four k-points moved r²SCAN's shifts by at most 0.01 eV, or 2% of their mean size. Between gases, such shifts were within about 5% of those of PySCF with all electrons, though each metal had only two or three gases. No larger cell was tried, and no second code has repeated a film.", "lab_check": "Against hydroxyls' measured O 1s shifts in eight crystalline hydroxides and oxyhydroxides, r²SCAN's were 14% (0.16 eV) off on average, mostly too small, which passes our bar of 25%. LAK's and HSE06's were 12% off. In amorphous InGaZnO₄, ZnGa₂O₄ and ZnAl₂O₄, seven separations of O 1s from a metal's line, less the same in that metal's own oxide, were 92% (0.23 eV) off in r²SCAN, which misses that bar, though the sources themselves scatter by 0.1 to 0.3 eV. The shifts of metal–metal bonds in GaSe and InSe had the right sign and were 33% too small, but are too few for a test. No shift at a vacancy or a hydride was checked.", "series": "XPS shifts: added H atoms in amorphous In–Ga–Zn oxide (In:Ga:Zn = 5:1:3)", "cell": {"name": "cell 3, site 105, from a search of the whole cell", "atoms_with_no_defect": "In40 Ga8 Zn24 O96", "side_Å": 12.96, "film's_density_g/cm³": 6.31}, "charge": "−1", "hydrogen_is": "a hydroxyl", "atoms_within_4_Å_of_the_defect_or_described_below,_by_their_numbers_in_this_cell,_xyz_in_Å": "H 168: 0.00 0.00 0.00; O 135: -0.78 -0.53 0.19; O 147: 1.46 1.72 -0.35; Zn 49: -2.23 0.95 0.78; O 155: 1.36 -0.80 2.14; Zn 70: 2.09 0.47 -1.82; In 28: 2.41 0.73 1.26; In 26: -0.93 -1.58 2.15; Zn 65: 1.69 -2.22 0.56; O 105: -0.42 1.79 -2.21; O 113: 2.75 -0.84 -0.42; O 103: -1.15 2.60 0.76; Ga 41: -0.08 2.94 -0.80; Zn 54: -2.01 0.74 -2.26; Zn 61: -2.63 -1.67 -0.65; In 9: 0.07 -1.94 -2.68; O 149: -3.23 0.28 -0.75; O 85: 0.79 -3.15 -1.10; O 116: -1.82 -1.21 -2.64; O 133: -2.59 -0.14 2.34; O 101: 0.26 -3.28 1.66; O 152: 1.44 -0.53 -3.35; O 95: -2.21 -2.90 0.79; In 16: 0.34 2.82 2.49", "about_this_form": ["Unlike most, this form came from a search of the whole cell, and its H lies within 3.5 Å of the site.", "In r²SCAN this form's highest filled level lies over the conduction edge or within 0.3 eV of it, so in a larger cell the band may take its electrons.", "Its H is bonded as at charge +1, and metals nearby trap the two further electrons. Except in Ga-rich films with no In, such forms nearly always lie over their site's form at +1 in HSE06, even with the Fermi level at the conduction edge.", "The film doesn't go back once this defect is undone, so its changes include a lasting rearrangement."], "atoms": [{"line": "O 1s of atom 135", "is": "a hydroxyl's O", "neighbours_(and_how_many_O_each_metal_has)": "Zn at 2.15 Å (4 O), In at 2.22 Å (6 O), Zn at 2.33 Å (5 O); H at 0.968 Å", "from_the_defect_Å": 0.97, "in_the_perfect_film": "Zn at 2.02 Å (4 O), Zn at 2.06 Å (4 O), In at 2.20 Å (6 O)", "moved_from_there_Å": 0.46, "initial-state_shift_in_r²SCAN_eV": 0.51, "of_which_the_change_from_the_perfect_film_eV": 1.09, "shift_with_the_hole_eV": {"r²SCAN": 1.16, "LAK": 1.32, "HSE06": 1.14}}, {"line": "In 3d of atom 16", "is": "a metal with a share of the trapped electrons", "neighbours": "O at 2.12, 2.18, 2.30 and 2.52 Å; nearest metal Zn at 3.11 Å", "from_the_defect_Å": 3.77, "in_the_perfect_film": "O at 2.05, 2.08, 2.08, 2.22 and 2.46 Å; nearest metal Zn at 3.13 Å", "moved_from_there_Å": 0.32, "s_electrons_gained_in_r²SCAN": 0.2, "initial-state_shift_in_r²SCAN_eV": 0.16, "of_which_the_change_from_the_perfect_film_eV": -0.07, "shift_with_the_hole_eV": {"r²SCAN": -0.93, "LAK": -0.95, "HSE06": -1.1}}], "other_atoms_within_4_Å": {"columns": "the atom (and its neighbours), its distance from the defect in Å, its initial-state shift in r²SCAN, and the change in that from the perfect film, in eV", "rows": ["O 147 (In2GaZn) 2.28 -0.03 -0.11", "Zn 49 (4 O) 2.54 0.26 0.08", "O 155 (In3Zn) 2.66 -0.30 0.07", "Zn 70 (4 O) 2.81 -0.02 0.00", "In 28 (5 O) 2.81 0.04 0.27", "In 26 (6 O) 2.82 -0.07 0.35", "Zn 65 (5 O) 2.85 -0.37 0.05", "O 105 (GaZn2) 2.87 -0.21 -0.08", "O 113 (InZn3) 2.91 -0.15 -0.12", "O 103 (In2GaZn) 2.94 0.53 -0.27", "Ga 41 (5 O) 3.05 0.14 -0.09", "Zn 54 (4 O) 3.11 0.06 0.37", "Zn 61 (5 O, was 4 O) 3.18 0.28 0.17", "In 9 (4 O) 3.31 0.50 0.19", "O 149 (InZn3) 3.33 0.19 0.35", "O 85 (In2Zn2) 3.43 0.31 0.05", "O 116 (In2Zn2, was In2Zn) 3.43 0.49 0.78", "O 133 (InGaZn, was In2GaZn) 3.50 0.05 0.03", "O 101 (In2Zn2) 3.68 -0.48 0.23", "O 152 (In2Zn2) 3.68 0.60 0.26", "O 95 (In2Zn2) 3.73 0.04 0.29"]}, "initial-state_shifts_in_r²SCAN_of_the_cell's_95_O_other_than_a_hydroxyl's": {"mean_change_from_the_perfect_film_of_the_12_within_4_Å_eV": 0.12, "greatest_eV": {"here": 0.65, "at_the_same_sites_in_the_perfect_film": 0.79}, "number_over_+0.8_eV": {"here": 0, "at_the_same_sites_in_the_perfect_film": 0}}, "rough_addition_to_the_shifts_beside_the_defect_if_it_were_alone,_with_no_background_or_free_carriers,_as_a_point_charge_in_the_film's_calculated_static_permittivity_eV": -0.18, "mean_seconds_for_one_hole_on_16_vCPUs,_with_the_last_two_starting_from_r²SCAN's_orbitals": {"the start in PBEsol": 256, "r²SCAN": 480, "LAK": 601, "HSE06": 2554}, "run_times": ["r²SCAN ground state, with core levels and field gradients, in VASP, 2 runs (168 to 169 atoms): 543 to 1,388 s each on 16 vCPUs (Intel Xeon).", "single points with a core hole in r²SCAN, then LAK, then HSE06, in VASP, 2 runs (169 atoms): 3,040 to 4,745 s each on 16 vCPUs (AMD EPYC).", "LAK ground state, with core levels and field gradients, in VASP (169 atoms): 738 s on 16 vCPUs (Intel Xeon).", "HSE06 ground state, with core levels and field gradients, in VASP (169 atoms): 2,393 s on 16 vCPUs (AMD EPYC)."]}